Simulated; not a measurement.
{"formula": "RbReO4", "space_group": "I4_1/a", "property": "orbital make-up of the electronic states", "method": {"name": "r²SCAN, with Löwdin's projections of the states", "program": "our DFT code", "known_error": "In our tests on 61 crystals, our DFT code and VASP agreed within 0.05 eV on a centre and 1 point on a share nine times in ten, but another choice of orbitals often changes a share by 10 to 60% of itself, and typically moves a centre by 0.1 eV, or by 0.3 for an early metal's d and 0.7 for a metal's p."}, "notes": ["Our DFT code projects the states on free atoms' orbitals, made orthogonal by Löwdin's method, and our own script averages over energy, so counts and shares are approximate.", "A shell's centre is the mean energy of the middle 80% of its filled states, over all its element's atoms, and its marks are the means around their 10% and 90% points. Its count includes its share of the bonds, so a formally empty shell has one too.", "What a shell has below the lowest energy that is counted, as in the 2s bands of N, O and F, is left out, so its count can be short.", "Energies are from the valence-band top, and states are counted down to −12 eV, or −17 for Rb 4p. A shell may have gaps between its marks, so its centre is a mean and needn't be a level. Weight in a distant band can pull a mark far out, and the centre too.", "The shares of the highest filled and the lowest empty state are means over any states that are degenerate with them. Those within 0.3 eV can differ, since a flatter band nearby can outweigh that state.", "The rest of the states lies in shells that aren't named, such as most elements' outer s, or in no orbital, as between the atoms. Most metals' empty p shells aren't projected on, so their neighbours' counts and shares take in part of that weight.", "These states are calculated without spin–orbit coupling, which would split Rb 4p and Re 5d.", "The remaining notes are on the crystal's structure and ground state.", "The gap in r²SCAN is typically 20 to 30% too narrow, by our tests."], "structure": {"origin_choice": 2, "cell": {"a": 5.89, "c": 12.98}, "sites": [["Rb", "4a", 0, 0.25, 0.125], ["Re", "4b", 0, 0.25, 0.625], ["O", "16f", 0.1181, 0.0399, 0.7012]], "relaxed_in": "r²SCAN", "starting_structure": "a calculated one from the Materials Project"}, "values": {"filled_shells": {"Rb 4p": {"electrons_per_atom": 6.0, "centre_eV": -7.38, "lower_mark_eV": -7.5, "upper_mark_eV": -7.1}, "Re 5d": {"electrons_per_atom": 3.9, "centre_eV": -3.75, "lower_mark_eV": -4.1, "upper_mark_eV": -3.5}, "O 2p": {"electrons_per_atom": 4.7, "centre_eV": -1.58, "lower_mark_eV": -3.9, "upper_mark_eV": -0.1}}, "shares_within_0.3_eV_of_the_valence_band_top_percent": {"O 2p": 98, "the rest": 2}, "shares_within_0.3_eV_of_the_conduction_band_bottom_percent": {"Re 5d": 48, "O 2p": 45, "the rest": 7}, "shares_of_the_highest_filled_state_percent": {"O 2p": 99, "the rest": 1}, "shares_of_the_lowest_empty_state_percent": {"Re 5d": 47, "O 2p": 40, "the rest": 13}}, "ground_state": {"method": "r²SCAN", "program": "our DFT code", "energy_above_hull_meV_per_atom": 0, "magnetic_order": "none"}, "repeats": [{"of": "the analysis of the shells", "report": ["Our own script projected VASP's r²SCAN states of our DFT code's structure on free atoms' orbitals, made orthogonal by Löwdin's method, so counts and shares are approximate.", "Filled states per atom, of the shells that this analysis covers, with their centre, and in brackets their mean energies around the 10% and the 90% mark: Rb 4p, 6.0 electrons at −7.40 eV (−7.48 to −7.09); Re 5d, 3.8 electrons at −3.75 eV (−4.09 to −3.50); O 2p, 4.8 electrons at −1.59 eV (−3.90 to −0.14).", "Energies are from the valence-band top, and states are counted down to −12 eV, or −17 for Rb 4p. A shell may have gaps between its marks, and a little weight in a distant band can pull either one far out.", "The highest energy at which Rb 4p holds most of the states is −7.25 eV, and the next band begins 3.00 eV above that."]}, {"of": "the analysis of the band edges", "report": ["Our own script projected VASP's r²SCAN states of our DFT code's structure on free atoms' orbitals, made orthogonal by Löwdin's method, so counts and shares are approximate.", "States within 0.3 eV of the valence-band top: 98% O 2p. The highest filled state itself is 99% O 2p.", "States within 0.3 eV of the conduction-band bottom: 48% Re 5d, 44% O 2p and 7% in other orbitals. The lowest empty state itself is 47% Re 5d, 39% O 2p and 13% in other orbitals.", "The analysis covers only Re 5d and O 2p, so any other shell, such as the s of Rb and Re, counts among the other orbitals, however large its part."]}], "notes_on_the_results": {"notes": ["The highest energy at which Rb 4p holds most of the states is −7.26 eV, and the next band begins 3.00 eV above that."]}, "run_times": {"this_property": ["Our DFT code, r²SCAN single point with density of states (12 atoms, 5×5×5 k-mesh, 11×11×11 k-mesh for the density of states): 12 s on 16 vCPUs (AMD EPYC)."]}}